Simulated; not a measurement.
{"formula": "Sr2Zr3O8", "space_group": "C2/m", "property": "point defect", "of": {"defect": "Sr vacancy"}, "method": {"name": "r²SCAN supercell at one k-point, searched from several starting structures in PBEsol, corrected for its size, and set against HSE06's band edges", "program": "VASP 6.6.1, with our DFT code for the band edges and the permittivity, and pydefect 0.10.1 for the correction", "known_error": "This sort of defect wasn't checked systematically, but donors' levels deeper than 0.1 eV were 0.4 eV from measured ones on average, and anion vacancies' 0.6 eV, and localised holes were up to 0.8 eV too deep; formation energies were 0.5 eV off for Schottky and Frenkel pairs, nearly all in halides, and a like calculation of neutral oxygen vacancies was 0.8 eV off."}, "notes": ["Charges from +4 to −2 were calculated, in a supercell of 65 atoms whose images lie 10.0 Å apart. There, at one mean-value k-point, away from Γ, VASP relaxed 46 defect structures with PBEsol, and then, with r²SCAN, the best at each charge that the defect held. A relaxation stops, often at its first step in the second functional, once it is predicted to gain under 4 meV more in the first or 8 meV in the second, and that gain is counted. One that runs out of steps may have up to 50 meV left. The size correction (after Kumagai and Oba) uses a static permittivity of 9.8 to 19.8 by axis.", "At a charge of 0 or above, the vacancy's holes can bond the anions around it in many ways. So further starting structures brought those anions together, or moved one towards the empty site. The most promising new structures, if any, were also relaxed in r²SCAN, and count where it finds them clearly lower. A still lower one isn't ruled out.", "The remaining notes are on the crystal's structure and ground state.", "The gap in r²SCAN is typically 20 to 30% too narrow, by our tests."], "caution": "Some of these results are doubtful; see the notes after them.", "structure": {"cell": {"a": 11.857, "b": 6.581, "c": 5.492, "beta": 110.93}, "sites": [["Sr", "4i", 0.2801, 0, 0.842], ["Zr", "2a", 0, 0, 0], ["Zr", "4h", 0, 0.2631, 0.5], ["O", "4i", 0.0966, 0, 0.4079], ["O", "4i", 0.3972, 0, 0.5465], ["O", "8j", 0.1037, 0.2163, 0.8916]], "relaxed_in": "r²SCAN", "starting_structure": "a guess, made by putting other elements into a structure that a learned potential had relaxed, and scaling its cell"}, "values": {"host_band_gap_eV": 5.5, "stable_charges": null, "transition_levels": [{"charges": "+3/+2", "above_valence_band_eV": null, "below_conduction_band_eV": null}, {"charges": "+2/-1", "above_valence_band_eV": null, "below_conduction_band_eV": null}, {"charges": "-1/-2", "above_valence_band_eV": 1.54, "below_conduction_band_eV": 3.97, "kind": "hole localised at the defect"}], "formation_energy_with_fermi_level_at_valence_band_top_eV": {"+3": 1.16, "+2": null, "+1": 3.99, "0": 5.29, "-1": 6.0, "-2": 7.54}, "formation_energy_with_fermi_level_in_mid_gap_eV": 2.03, "growth_for_these_energies": {"favours_the_defect": "most", "chemical_potentials_from_elements_at_0_K_eV": {"Sr": -5.61}, "in_equilibrium_with": ["the phases into which the crystal would decompose, in its place", "O₂ gas at 1000 K and 1 bar", "solid SrZrO₃ from the Materials Project", "solid Sr₂Zr₇O₁₆ from the Materials Project"]}, "opposite_growth": {"chemical_potentials_from_elements_at_0_K_eV": {"Sr": -1.27}, "in_equilibrium_with": ["the phases into which the crystal would decompose, in its place", "solid SrZrO₃ from the Materials Project", "solid Sr₂Zr₇O₁₆ from the Materials Project", "solid ZrO (structure by analogy)"], "adds_to_formation_energy_eV": 4.34}, "unpaired_electrons": {"+3": 1, "+2": 0, "-1": 1, "-2": 0}, "capture_of_a_carrier": {"charge_before": -1, "captures": "electron", "zero_phonon_line_eV": 3.97, "relaxation_energy_eV": 1.51, "mean_phonon_energy_meV": 54, "huang_rhys_factor": 28.1, "classical_barrier_to_nonradiative_capture_eV": 1.0, "emission_peak_if_radiative_eV": 2.46, "emission_width_at_300_K_eV": 0.76}}, "ground_state": {"method": "r²SCAN", "program": "our DFT code", "energy_above_hull_meV_per_atom": 62, "magnetic_order": "none"}, "notes_on_the_results": {"notes": ["Aligned by the mean electrostatic potential, HSE06's valence-band top lies 0.73 eV below r²SCAN's, and its conduction-band bottom 0.35 eV above r²SCAN's, whose gap is 4.42 eV with the supercell's settings. Unless it is said below, a deep level stays put while those edges move, so its depth changes by that edge's shift.", "At the level (−1/−2) the hole is localised on a single O (one with 1 Sr and 2 Zr neighbours). Its energy is taken from the orbital that it empties, in the distorted cell with that orbital filled, since r²SCAN would spread it out, and moves with the valence-band top from r²SCAN to HSE06.", "At a charge of −2, its 6 nearest O (at first 2.47 to 2.62 Å away) move about 0.15 Å outwards. At a charge of +3, with one unpaired electron and 93% of the atoms' spin on three O, one O atom nearby moves 2.5 Å, into the empty site, and then has 2 O at 1.36 Å. At a charge of −1 the defect has the localised hole. 76% of its orbital is on one O, with 11% on another O nearby. The first O's 2 bonds to Zr, of 2.02 Å, lengthen by 0.18 Å, and its bond to Sr, of 2.53 Å, shortens by 0.02 Å.", "At a charge of 0 it or the atoms near it can rearrange, but the best such structure that was found misses being stable by 0.50 eV where it comes nearest: its 6 nearest O (at first 2.47 to 2.62 Å away) move by up to 0.1 Å outwards and 0.5 Å inwards, and two O have formed a bond of 1.51 Å.", "These energies put the crystal 62 meV per atom above its competing phases of other formulas, so it is taken as level with them, which narrows the chemical potentials' range or fixes them.", "At a charge of −1 the defect can capture an electron from the conduction-band bottom, which frees 3.97 eV. The atoms then move, by 2.8 amu^½ Å in mass-weighted distance, and give 1.51 eV to phonons, so the emission peaks at 2.46 eV. Of that relaxation, 0.44 eV is the correction for the cell's size, mostly for the ions' polarisation beyond it. The motion and its forces are only those within the cell. By the forces that set off that motion, the phonons' mean energy is 54 meV, and so the Huang–Rhys factor is 28. That makes the band 0.67 eV wide at half its height in the cold, and 0.76 eV at 300 K. The two states' parabolas cross 1.0 eV up, which is the classical barrier to capture without light. Any error in HSE06's gap passes into these energies. Stiff modes rule the phonons' mean energy, so the Huang–Rhys factor is a lower bound. The electron is taken from its band's edge, though by this method it first traps itself in this crystal, by 0.35 eV, which would lower the zero-phonon line by as much. In our tests in GaN, this method's emission peaks were 0.15 to 0.9 eV too low.", "The closed shell at a charge of +2 came out unstable beside a stable open one, from whose structure it wasn't started. So a lower form or spin of it may have been missed, and its energy and levels aren't settled. With the Fermi level at the valence-band top, Zr on Sr's site and a distant vacancy of Zr together cost 2.2 eV less, so there this vacancy may turn into such a pair. By this method a hole also traps itself in the perfect crystal, by 0.77 eV, so no more than the rest of its depth binds it to the defect.", "These numbers aren't settled, and are only for information. The charges that came out stable are +3, −1 and −2. With the Fermi level at the valence-band top, the formation energy came out at 2.58 eV at a charge of +2. Counted from the valence-band top, the runs put the level (+3/−1) at 1.21 eV.", "O₂ is taken as no richer than at 1000 K and 1 bar, and all else is at 0 K. With the Fermi level less than 1.74 eV below the conduction-band bottom its energy is below zero, so it would form until it had pushed the Fermi level back. No growth is in equilibrium with so unstable a crystal. Its own atoms' chemical potentials are on average 0.06 eV higher than those that are used, and one element's may be many times that, which would shift the formation energies, but not the levels.", "Its structure at a charge of +2 isn't described here, and may differ by bonds that are broken or made. Only the nearest neighbours are listed, so longer bonds may be left out. HSE06 often makes so wide a gap too narrow, by a few tenths of an eV or, in the widest, by over 2 eV, so levels may lie further from one edge or both than is given, and one just inside the true gap may be missed. The edges' error also passes into the formation energies of charged states, and of those with a shallow or localised carrier."]}, "run_times": {"this_property": ["Our DFT code, r²SCAN single point (13 atoms, 48 k-points): 6 s on 4 vCPUs (AMD EPYC).", "Our DFT code, HSE06 single point with band energies (13 atoms, 30 k-points, bands at 6 k-points): 82 s on 16 vCPUs (AMD EPYC).", "Our DFT code, r²SCAN single point with band energies (13 atoms, 100 k-points, bands at 4 k-points): 10 s on 4 vCPUs (AMD EPYC).", "Our DFT code, r²SCAN DFPT Γ-point phonons, permittivity and Born charges with their ground state (13 atoms, 48 k-points, further k-points of its own for the field's response): 20 s on 16 vCPUs (AMD EPYC).", "pydefect, finite-size charge corrections, 53 runs: 2 to 4 s each on 4 vCPUs (AMD EPYC), summing to 2.1 min.", "Its runs, timed or not, include those on the perfect crystal, and any on an element, but not those behind its hull of competing phases."]}}